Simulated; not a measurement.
{"formula": "NiPS3", "space_group": "C2/m", "property": "lattice thermal conductivity", "of": {"temperature_K": 300}, "method": {"name": "the phonons' Boltzmann equation with three-phonon, four-phonon and isotope scattering but none by spins, and wave-like tunnelling between branches, on forces from r²SCAN+rVV10", "program": "The DFT code, phono3py 4.13 and FourPhonon 1.3, with our own scripts for the force constants", "known_error": "In our test of r²SCAN+rVV10 near 300 K on 14 crystals of layers or chains, and none of molecules, it was typically a factor of 1.4 from the measured value, and mostly too high. None of those was a metal or a magnet, or held hydrogen."}, "notes": ["The crystal is taken as perfectly ordered, and any mixing of its elements on one kind of site, as in a solid solution, would usually lower the conductivity, and greatly if their masses differ widely.", "The conductivity is a mean over directions, for the perfect lattice as it is at 0 K, whether or not that survives to this temperature.", "The force constants were fitted to the forces in 70 randomly displaced supercells, with Born charges found by perturbation theory with PBEsol+U, on the crystal as relaxed in that, with a U of 6.2 eV on Ni.", "Across weak bonds the value is the least sure: in three layered crystals, other random supercells moved it by 11 to 24%, and the ratio of the best direction to the worst by up to 37%.", "The forces are those of the antiferromagnetic state that was calculated, at 0 K. Heat that the spins carry is left out, and so is their scattering of phonons. That scattering would lower the lattice's part, above all where the spins are disordered. In our test at 300 K, MnF₂, MnO and MnTe, and NiO and Fe₂O₃ with a U, came out at 0.7 to 1.4 times their measured conductivities, but Cr₂O₃ at 3.4 times.", "The strongest bonds set the cubic forces' share, which says little of a loosely held atom.", "The carriers' medians are weighted by the heat that each mode carries, and that of the free path needn't be the product of the other two. These medians follow whichever modes still carry the heat, so more scattering can raise them.", "The carriers' speed along a direction is only its part that way, and the figures that name no direction are of the mean.", "Branches are counted from the lowest at each wavevector.", "The phonons' mesh has 990 wavevectors, and a listed mode's share of the heat is that of all its equivalent wavevectors together. The modes nearest Γ also stand for the longer waves that the mesh misses, so their shares, and those of the lowest frequencies, depend on the mesh.", "Tunnelling between branches is in the conductivity, and is left out of the shares of the heat and of the medians.", "The grains' walls are taken to scatter every phonon. The values by axis within one grain have the bulk crystal's tunnelling.", "An element's sites are numbered in the order in which the structure lists them.", "The heat capacity and the diffusivity too are the vibrations' alone.", "Wavevectors q are in the reciprocal axes of the conventional cell.", "The remaining notes are on the crystal's structure and ground state.", "Without a U, the gap in r²SCAN+rVV10 of a compound with moments on an open d shell can be several times too narrow.", "r²SCAN+rVV10 can choose the wrong magnetic order, or give one to a crystal that really has none."], "values": {"conductivity_W_per_m_K": 9.3, "conductivity_by_axis_W_per_m_K": {"a": 14, "b": 12, "c": 3.2}, "principal_conductivities_W_per_m_K": [2.3, 12, 14], "isotopically_pure_conductivity_W_per_m_K": 9.4, "conductivity_in_100_nm_grains_W_per_m_K": 5.5, "conductivity_by_axis_within_one_100_nm_grain_W_per_m_K": {"a": 7.9, "b": 7.5, "c": 1.6}, "frequency_below_which_heat_is_carried_in_100_nm_grains_cm-1": {"50%": 74, "90%": 140}, "percent_of_heat_by_the_lowest_three_branches_in_100_nm_grains": 81, "lattice_thermal_diffusivity_mm2_per_s": 4.9, "isochoric_heat_capacity_MJ_per_m3_K": 1.9, "heat_carriers": {"median_free_path_nm": 59, "median_speed_km_per_s": 3.6, "median_lifetime_ps": 16, "percent_of_heat_capacity_that_carries_half_the_heat": 1.3}, "heat_carriers_along_the_best_direction": {"median_speed_km_per_s": 3.3, "median_lifetime_ps": 14, "percent_of_heat_capacity_that_carries_half_the_heat": 0.74}, "heat_carriers_along_the_worst_direction": {"median_speed_km_per_s": 1.9, "median_lifetime_ps": 49, "percent_of_heat_capacity_that_carries_half_the_heat": 0.11}, "frequency_below_which_heat_is_carried_cm-1": {"50%": 59, "90%": 122}, "percent_of_heat_by_frequency_cm-1": {"0 to 40": 25, "40 to 60": 27, "60 to 80": 14, "80 to 100": 15, "100 to 120": 8, "120 to 140": 5, "140 to 160": 2, "over 160": 4}, "percent_of_heat_by_branch": {"1": 23, "2": 28, "3": 37, "4": 4, "5": 1, "6": 1, "7 to 30": 6}, "modes_that_carry_the_most_heat": [{"branch": 3, "at": "q = (0, 1/5, 1/9)", "equivalent_wavevectors": 4, "frequency_cm-1": 46, "speed_km_per_s": 6.3, "lifetime_ps": 34, "percent_of_heat": 2.3}, {"branch": 3, "at": "q = (1/11, 0, 0)", "equivalent_wavevectors": 2, "frequency_cm-1": 36, "speed_km_per_s": 6.7, "lifetime_ps": 54, "percent_of_heat": 1.9}, {"branch": 3, "at": "q = (1/11, 0, −1/9)", "equivalent_wavevectors": 2, "frequency_cm-1": 36, "speed_km_per_s": 6.5, "lifetime_ps": 47, "percent_of_heat": 1.7}, {"branch": 3, "at": "q = (0, 1/5, 0)", "equivalent_wavevectors": 2, "frequency_cm-1": 45, "speed_km_per_s": 6.5, "lifetime_ps": 36, "percent_of_heat": 1.7}, {"branch": 3, "at": "q = (1/11, 1/5, −1/9)", "equivalent_wavevectors": 4, "frequency_cm-1": 57, "speed_km_per_s": 6.3, "lifetime_ps": 21, "percent_of_heat": 1.4}, {"branch": 3, "at": "q = (1/11, 0, 1/9)", "equivalent_wavevectors": 2, "frequency_cm-1": 39, "speed_km_per_s": 6.1, "lifetime_ps": 51, "percent_of_heat": 1.3}, {"branch": 3, "at": "q = (1/11, 1/5, 0)", "equivalent_wavevectors": 4, "frequency_cm-1": 56, "speed_km_per_s": 6.4, "lifetime_ps": 19, "percent_of_heat": 1.3}, {"branch": 2, "at": "q = (1/11, 0, 0)", "equivalent_wavevectors": 2, "frequency_cm-1": 22, "speed_km_per_s": 4.1, "lifetime_ps": 93, "percent_of_heat": 1.2}], "heat_capacity_weighted_anharmonic_linewidth_percent_of_frequency": 1.0, "cubic_forces_at_classical_thermal_displacements_percent_of_harmonic": 15, "four_phonon_percent_of_heat_carrying_phonons_scattering": 5, "tunnelling_percent_of_conductivity": 2}, "structure": {"cell": {"a": 5.806, "b": 10.053, "c": 6.628, "beta": 106.88}, "sites": [["Ni", "4g", 0, 0.1666, 0], ["P", "4i", 0.4424, 0, 0.8295], ["S", "4i", 0.2384, 0, 0.241], ["S", "8j", 0.2516, 0.3287, 0.2403]], "relaxed_in": "r²SCAN+rVV10", "starting_structure": "a calculated one from the Materials Project"}, "ground_state": {"method": "r²SCAN+rVV10", "program": "dft", "energy_above_hull_meV_per_atom": 0, "magnetic_order": "antiferromagnetic"}, "notes_on_the_results": {"notes": ["The direction of the lowest principal value lies along the normal to a and b.", "The conductivity would be 6% higher without four-phonon scattering, and 3% lower in the relaxation-time approximation.", "Our own correction for the longest sound waves, which phono3py's mesh samples poorly, gives 10% of the conductivity.", "Tunnelling isn't calculated again for the mean values without four-phonon scattering, with one isotope of each element and in grains, but is held at 0.17 W/(m K).", "By the fitted force constants, the lowest optical mode at Γ is 117 cm⁻¹, with 75% of its kinetic energy on Ni and 24% on S (21% on S2); and the lowest mode of the waves that double the cell, at q = (0, 0, 1/2), is 27 cm⁻¹, moving the atoms mostly along b, with 50% of its kinetic energy on S (34% on S2 and 17% on S1), 33% on Ni and 16% on P. Under 40 cm⁻¹ the fit can be off by tens of cm⁻¹, and can hide a weak instability.", "A separate calculation of its harmonic spectrum, by frozen waves, found no imaginary mode at its own wavevectors."]}, "run_times": {"this_property": ["Drawing of randomly displaced supercells: 1 s on 4 vCPUs (Intel Xeon).", "r²SCAN+rVV10 single point, 74 runs (spin-polarised): from 21 s (60 atoms, 6 k-points) to 2.0 min (100 atoms, 12 k-points) on 16 vCPUs (AMD EPYC), summing to 60 min.", "PBEsol+U single point (20 atoms, 24 k-points, spin-polarised): 15 s on 4 vCPUs (AMD EPYC).", "PBEsol+U relaxation, 2 runs (20 atoms, spin-polarised): 16 s (96 k-points, 2 steps) and 22 s (24 k-points, 9 steps) on 16 vCPUs (AMD EPYC).", "PBEsol+U single point with band energies, 4 runs (20 atoms, 96 k-points, spin-polarised): from 11 s (bands at 15 k-points) to 24 s (bands at 76 k-points) on 16 vCPUs (AMD EPYC), summing to 75 s.", "PBEsol+U DFPT permittivity and Born charges with their ground state (20 atoms, 40 k-points, 192-point k-mesh for the field's response in a reduced basis, spin-polarised): 7.5 min on 16 vCPUs (AMD EPYC).", "phono3py and FourPhonon, phonon Boltzmann transport with three-phonon scattering and randomly sampled four-phonon processes, after a fit of force constants to given forces (10 atoms, 990 three-phonon q-points): 6.7 min on 16 vCPUs (AMD EPYC).", "Together these used 20 vCPU-hours."]}}